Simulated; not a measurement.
{"formula": "BaSnF6", "space_group": "Fm-3m", "property": "effective masses", "method": {"name": "r²SCAN without spin–orbit coupling or phonons, as the bare bands' conductivity masses, averaged over each edge's carriers at 300 K", "program": "The DFT code and BoltzTraP2 26.3.1", "known_error": "We have no test on bands as narrow as its holes', whose masses depend strongly on the functional, and whose real carriers often hop as small polarons, while in our tests the electrons' masses of 12 semiconductors were 8% off HSE06's."}, "notes": ["The distance to the next band is the least at one k-point, among the states within 0.1 eV of the edge.", "The remaining notes are on the crystal's structure and ground state.", "The gap of a halide in r²SCAN is typically 25 to 35% too narrow, by our tests."], "caution": "The crystal's structure or ground state is in some doubt; see the notes after the results.", "values": {"electron_mass_mₑ": 0.75, "electron_density_of_states_mass_mₑ": 0.73, "effective_density_of_conduction_states_at_300_K_per_cm3": 1.6e+19, "conduction_bottom_at": "Γ", "distance_to_the_next_conduction_band_eV": 3.01, "hole_mass_mₑ": 14, "hole_density_of_states_mass_mₑ": 36, "effective_density_of_valence_states_at_300_K_per_cm3": 5.3e+21, "valence_top_at": "Γ", "distance_to_the_next_valence_band_eV": 0.0}, "structure": {"cell": {"a": 9.119}, "sites": [["Ba", "4a", 0, 0, 0], ["Sn", "4b", 0.5, 0.5, 0.5], ["F", "24e", 0.2837, 0, 0]], "relaxed_in": "r²SCAN", "starting_structure": "a calculated one from the Alexandria database"}, "ground_state": {"method": "r²SCAN", "program": "dft", "energy_above_hull_meV_per_atom": 60, "magnetic_order": "none"}, "notes_on_the_results": {"notes": ["Three bands meet at the valence top, to within 5 meV.", "The remaining notes are on the crystal's structure and ground state.", "The crystal lies 60 meV per atom above another structure of this formula, one from the Materials Project in space group R-3."]}, "run_times": {"this_property": ["r²SCAN single point with band energies, 4 runs (8 atoms, 4×4×4 k-mesh): from 3 s (bands at 1 k-point) to 17 s (bands at 104 k-points) on 4 vCPUs, summing to 37 s.", "r²SCAN single point with band energies, 2 runs (8 atoms, 4×4×4 k-mesh, bands at 320 k-points): 8 s each on 16 vCPUs (AMD EPYC).", "BoltzTraP2, band interpolation and Boltzmann transport (8 atoms, 7 bands, 143 irreducible k-points): 5 s on 4 vCPUs (AMD EPYC).", "Together these used 7.1 vCPU-minutes."]}}